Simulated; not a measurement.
{"formula": "C19H16ClNO2", "space_group": "P-1", "property": "Bader charges", "method": {"name": "r²SCAN+rVV10, with Bader's analysis of the density", "program": "our DFT code", "known_error": "In our tests on over 100 crystals, our DFT code's and VASP's mean charges of an element differed by 0.01 e in the median, and by about 0.3 e at most, in perchlorates, where our DFT code's match a calculation with all the electrons."}, "notes": ["Sites are numbered by element in the order of the structure's list, and are given only where an element's atoms differ by 0.05 e or more.", "A Bader charge is not an oxidation state: in a salt it's usually smaller, and in an alloy it also counts how the atoms share the space.", "Our own script averages the atoms' charges, and gives any maximum of the density on a bond between two like atoms of a non-metal or metalloid to those atoms.", "The remaining notes are on the crystal's structure and ground state.", "In a crystal of molecules, the gap in r²SCAN+rVV10 was typically 35 to 45% narrower than by G₀W₀ in our tests."], "structure": {"cell": {"a": 7.953, "b": 10.059, "c": 10.48, "alpha": 109.2, "beta": 103.17, "gamma": 95.22}, "sites": [["C", "2i", 0.0174, 0.2839, 0.4019], ["C", "2i", 0.0494, 0.8751, 0.6545], ["C", "2i", 0.1336, 0.7096, 0.2877], ["C", "2i", 0.1781, 0.4383, 0.3241], ["C", "2i", 0.1868, 0.5941, 0.1803], ["C", "2i", 0.2055, 0.0886, 0.0208], ["C", "2i", 0.2101, 0.4615, 0.1977], ["C", "2i", 0.2364, 0.9634, 0.043], ["C", "2i", 0.2547, 0.5174, 0.9686], ["C", "2i", 0.2585, 0.355, 0.0978], ["C", "2i", 0.281, 0.5494, 0.8524], ["C", "2i", 0.28, 0.3814, 0.9763], ["C", "2i", 0.2948, 0.2216, 0.1197], ["C", "2i", 0.3253, 0.4504, 0.7455], ["C", "2i", 0.3271, 0.281, 0.866], ["C", "2i", 0.3449, 0.3155, 0.753], ["C", "2i", 0.3591, 0.9694, 0.1637], ["C", "2i", 0.417, 0.227, 0.2417], ["C", "2i", 0.4495, 0.1013, 0.2627], ["H", "2i", 0.049, 0.067, 0.3062], ["H", "2i", 0.0161, 0.6685, 0.3102], ["H", "2i", 0.0794, 0.6541, 0.5617], ["H", "2i", 0.0756, 0.9078, 0.5703], ["H", "2i", 0.1074, 0.7955, 0.2484], ["H", "2i", 0.1067, 0.0842, 0.9286], ["H", "2i", 0.1376, 0.314, 0.487], ["H", "2i", 0.1712, 0.9047, 0.7388], ["H", "2i", 0.1623, 0.8607, 0.968], ["H", "2i", 0.2374, 0.7519, 0.3865], ["H", "2i", 0.2651, 0.6544, 0.85], ["H", "2i", 0.3432, 0.4741, 0.6553], ["H", "2i", 0.349, 0.1779, 0.8704], ["H", "2i", 0.3803, 0.8708, 0.1801], ["H", "2i", 0.4864, 0.3292, 0.3207], ["H", "2i", 0.4549, 0.8933, 0.6428], ["O", "2i", 0.056, 0.3226, 0.2883], ["O", "2i", 0.2519, 0.5167, 0.4442], ["N", "2i", 0.2083, 0.6198, 0.0694], ["Cl", "2i", 0.3907, 0.1891, 0.6117]], "relaxed_in": "r²SCAN+rVV10", "starting_structure": "a measured one from the Crystallography Open Database"}, "values": {"mean_charges_e": {"C": 0.16, "H": 0.06, "O": -1.19, "N": -1.28, "Cl": -0.26}, "charges_of_unlike_sites_e": {"C1": 0.41, "C2": -0.01, "C3": -0.02, "C4": 1.65, "C5": 0.66, "C6": -0.04, "C7": -0.02, "C8": -0.04, "C9": 0.53, "C10": 0.01, "C11": -0.02, "C12": 0.0, "C13": -0.02, "C14": -0.02, "C15": 0.02, "C16": 0.02, "C17": -0.05, "C18": -0.04, "C19": -0.04, "H1": 0.03, "H2": 0.03, "H3": 0.07, "H4": 0.02, "H5": 0.04, "H6": 0.05, "H7": 0.06, "H8": 0.02, "H9": 0.07, "H10": 0.05, "H11": 0.08, "H12": 0.11, "H13": 0.09, "H14": 0.08, "H15": 0.07, "H16": 0.05, "O1": -1.14, "O2": -1.23}, "mean_basin_volumes_Å3": {"C": 9.9, "H": 6.6, "O": 16.1, "N": 15.5, "Cl": 31.1}}, "ground_state": {"method": "r²SCAN+rVV10", "program": "our DFT code", "energy_above_hull_meV_per_atom": 213, "magnetic_order": "none"}, "notes_on_the_results": {"notes": ["The remaining notes are on the crystal's structure and ground state.", "Its volume ends 8% smaller than in the measured structure from which it began. The calculation leaves out thermal and zero-point expansion."]}, "run_times": {"this_property": ["Our DFT code, r²SCAN+rVV10 single point with Bader charges (78 atoms, 60 k-points): 31 s on 16 vCPUs (AMD EPYC)."]}}